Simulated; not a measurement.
{"formula": "Ba2ErCl7", "space_group": "P2_1/c", "property": "band gap", "method": {"name": "HSE06, without phonons or spin–orbit coupling", "program": "our DFT code"}, "notes": ["HSE06's band edges were sought on its k-mesh, at points where the ground state's bands lie at or near their edges, and where its own levels pointed to a narrower gap. So a place that symmetry doesn't fix is usually taken from those bands, and is only rough.", "Real 4f levels can lie within the gap, and absorb light below it.", "Coordinates of k are in the reciprocal axes of the conventional cell.", "The remaining notes are on the crystal's structure and ground state.", "Er is calculated as trivalent, with its 4f electrons held in the core, so their moment and levels are left out. Its PAW file is pslibrary's, regenerated with an added f projector that was set by agreement with VASP."], "caution": "The crystal's structure or ground state is in some doubt; see the notes after the results.", "structure": {"cell": {"a": 6.74, "b": 15.465, "c": 10.463, "beta": 90.56}, "sites": [["Ba", "4e", 0.2363, 0.0611, 0.3238], ["Ba", "4e", 0.2366, 0.7201, 0.4506], ["Er", "4e", 0.283, 0.1268, 0.782], ["Cl", "4e", 0.0116, 0.2429, 0.3022], ["Cl", "4e", 0.0131, 0.105, 0.586], ["Cl", "4e", 0.2094, 0.5408, 0.2861], ["Cl", "4e", 0.2114, 0.1396, 0.0296], ["Cl", "4e", 0.3678, 0.5701, 0.6225], ["Cl", "4e", 0.5001, 0.2284, 0.2961], ["Cl", "4e", 0.4977, 0.6044, 0.9287]], "relaxed_in": "r²SCAN+rVV10", "starting_structure": "a measured one from the Crystallography Open Database"}, "values": {"band_gap_eV": 6.32, "gap_type": "indirect", "valence_top_at": "Γ", "conduction_bottom_at": "zone-boundary point k = (0.5, 0, 0)", "least_direct_gap_eV": 6.39, "least_direct_gap_at": "near k = (0.39, 0.06, −0.15)"}, "ground_state": {"method": "r²SCAN+rVV10", "program": "our DFT code", "energy_above_hull_meV_per_atom": 0, "band_gap_eV": 5.4, "magnetic_order_without_4f_moments": "none"}, "notes_on_the_results": {"notes": ["The remaining notes are on the crystal's structure and ground state.", "Learned potentials relaxed some other structures of this formula and put them higher, and DFT didn't calculate them, so one may still be lower."], "on_the_method": {"known_error": "In our tests on 19 halides to which it gave over 6 eV, HSE06 was 2 eV narrower than the measured gap on average."}}, "run_times": {"this_property": ["Our DFT code, HSE06 single point with band energies (40 atoms, 6 k-points, bands at 7 k-points): 8.7 min on 32 vCPUs (AMD EPYC)."]}}